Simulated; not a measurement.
{"formula": "YFe2GeSi", "space_group": "I4mm", "property": "electric field gradients and quadrupole couplings", "method": {"name": "r²SCAN", "program": "dft", "known_error": "In our tests on 74 crystals, none a known magnet or with a U, 83 quadrupole couplings lay typically 10% from the measured ones, but small ones can be far off, and in four salts with nearly degenerate d orbitals Fe's Mössbauer splittings were mostly 1.6 to 3 times too large."}, "notes": ["The gradients are for atoms at rest. Vzz is the tensor's principal value of largest size. A coupling is the size of eQVzz/h, for the isotope's tabulated quadrupole moment Q (Stone, IAEA, INDC(NDS)-0833, 2021).", "The gradients are those of the magnetic state, whose order, uneven filling of the orbitals or slight distortion can give a site a gradient or an asymmetry that the structure's symmetry forbids. Where it makes a site's atoms differ, the largest is given. An NQR line leaves out the hyperfine field of that order, which would split it.", "The remaining notes are on the crystal's structure and ground state.", "r²SCAN puts the magnetic metals Cr, Fe and Co too low in energy beside many of their compounds, so one that has been made can seem unstable, most of all where that element is among its competing phases.", "r²SCAN can give a metal moments that are too large, or that the real one lacks, and can choose the wrong order."], "caution": "Some of these results are doubtful; see the notes after them.", "structure": {"cell": {"a": 3.891, "c": 10.663}, "sites": [["Y", "2a", 0, 0, 0], ["Fe", "4b", 0, 0.5, 0.2426], ["Ge", "2a", 0, 0, 0.3844], ["Si", "2a", 0, 0, 0.6129]], "relaxed_in": "r²SCAN", "starting_structure": "a calculated one from the Open Quantum Materials Database"}, "values": {"sites": {"Y": {"Vzz_1e21_V_per_m2": -1.1, "asymmetry": 0.0}, "Fe": {"Vzz_1e21_V_per_m2": 0.93, "asymmetry": 0.51}, "Ge": {"Vzz_1e21_V_per_m2": 4.21, "asymmetry": 0.0, "Vzz_axis": "along c (towards a neighbouring Si)", "isotope": "73Ge", "quadrupole_coupling_size_MHz": 19.9, "highest_NQR_line_MHz": 3.32}, "Si": {"Vzz_1e21_V_per_m2": 2.47, "asymmetry": 0.0}}}, "ground_state": {"method": "r²SCAN", "program": "dft", "energy_above_hull_meV_per_atom": 8, "magnetic_order": "ferromagnetic"}, "notes_on_the_results": {"notes": ["By Löwdin's projections, Ge's p orbital along the axis of Vzz holds 1.03 electrons, and the two across it 1.17 each on average. These counts move charge from anions to cations, so they compare only between sites with like neighbours, and to about 0.03 electron. In our tests an imbalance of under 0.2 electron followed the gradient poorly.", "At Y, Fe and Si, a coarser mesh of k-points may change the gradient by up to a quarter, or by 0.04 × 10²¹ V/m² where it is small."]}, "run_times": {"this_property": ["r²SCAN single point with electric field gradients (5 atoms, 5,400 k-points, spin-polarised): 56 s on 16 vCPUs (AMD EPYC).", "r²SCAN single point with electric field gradients (5 atoms, 2,304 k-points, spin-polarised): 88 s on 4 vCPUs (AMD EPYC).", "r²SCAN single point (5 atoms, 1,125 k-points, spin-polarised): 53 s on 4 vCPUs (AMD EPYC).", "Together these used 24 vCPU-minutes."]}}